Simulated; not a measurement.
{"formula": "La2CoNiSn4", "space_group": "Amm2", "property": "orbital make-up of the electronic states", "method": {"name": "r²SCAN, with Löwdin's projections of the states", "program": "our DFT code", "known_error": "In our tests on 61 crystals, our DFT code and VASP agreed within 0.05 eV on a centre and 1 point on a share nine times in ten, but another choice of orbitals often changes a share by 10 to 60% of itself, and typically moves a centre by 0.1 eV, or by 0.3 for an early metal's d and 0.7 for a metal's p."}, "notes": ["Our DFT code projects the states on free atoms' orbitals, made orthogonal by Löwdin's method, and our own script averages over energy, so counts and shares are approximate.", "A shell's centre is the mean energy of the middle 80% of its filled states, over all its element's atoms, and its marks are the means around their 10% and 90% points. Its count includes its share of the bonds, so a formally empty shell has one too.", "Energies are from the Fermi level, and states are counted down to −12 eV, or −17 for La 5d, Sn 5s and Sn 5p. A shell may have gaps between its marks, so its centre is a mean and needn't be a level. Weight in a distant band can pull a mark far out, and the centre too.", "Densities of states are of both spins, and are converged to about 5%, except beside narrow peaks and in dips. Those at the Fermi level are averaged over about 0.1 eV, so beside a steep edge they take in its tail.", "The rest of the states lies in shells that aren't named, such as most elements' outer s, or in no orbital, as between the atoms. Most metals' empty p shells aren't projected on, so their neighbours' counts and shares take in part of that weight.", "The d shell of La is wide enough to take in part of the neighbours' states, so its weight in the filled states and at the Fermi level can be too high.", "The f shell of La is empty in the free atom, so its count is mixed in from other states, and its weight in the filled states and at the Fermi level depends much on the projection.", "These states are calculated without spin–orbit coupling, which would split Sn 5p.", "The remaining notes are on the crystal's structure and ground state.", "r²SCAN puts the magnetic metals Cr, Fe and Co too low in energy beside many of their compounds, so one that has been made can seem unstable, most of all where that element is among its competing phases."], "caution": "The crystal's structure or ground state is in some doubt; see the notes after the results.", "structure": {"cell": {"a": 4.538, "b": 4.527, "c": 18.492}, "sites": [["La", "2a", 0, 0, 0], ["La", "2b", 0.5, 0, 0.2212], ["Co", "2a", 0, 0, 0.7892], ["Ni", "2b", 0.5, 0, 0.428], ["Sn", "2a", 0, 0, 0.3612], ["Sn", "2a", 0, 0, 0.6542], ["Sn", "2b", 0.5, 0, 0.5617], ["Sn", "2b", 0.5, 0, 0.8606]], "relaxed_in": "r²SCAN", "starting_structure": "a calculated one from the Open Quantum Materials Database"}, "values": {"filled_shells": {"La 5d": {"electrons_per_atom": 2.2, "centre_eV": -2.34, "lower_mark_eV": -7.2, "upper_mark_eV": -0.5}, "La 4f": {"electrons_per_atom": 0.2, "centre_eV": -1.56, "lower_mark_eV": -4.6, "upper_mark_eV": -0.3}, "Co 3d": {"electrons_per_atom": 7.9, "centre_eV": -1.92, "lower_mark_eV": -3.3, "upper_mark_eV": -0.8}, "Ni 3d": {"electrons_per_atom": 8.9, "centre_eV": -1.96, "lower_mark_eV": -3.0, "upper_mark_eV": -1.1}, "Sn 5s": {"electrons_per_atom": 1.4, "centre_eV": -7.79, "lower_mark_eV": -9.7, "upper_mark_eV": -3.9}, "Sn 5p": {"electrons_per_atom": 2.8, "centre_eV": -2.91, "lower_mark_eV": -6.4, "upper_mark_eV": -0.9}}, "states_at_the_fermi_level_per_eV_per_atom": 0.32, "mean_states_per_eV_per_atom_in_ranges_from_the_fermi_level": {"−1.5 to 0 eV": 0.81, "−0.3 to 0 eV": 0.33, "0 to 0.3 eV": 0.47, "0 to 1.5 eV": 0.56}, "shares_at_the_fermi_level_percent": {"La 5d": 29, "Sn 5p": 24, "Co 3d": 18, "Ni 3d": 14, "La 4f": 5, "Sn 5s": 3, "the rest": 5}, "states_at_the_fermi_level_per_eV_per_atom_of_its_element": {"La 5d": 0.37, "La 4f": 0.064, "Co 3d": 0.46, "Ni 3d": 0.36, "Sn 5s": 0.022, "Sn 5p": 0.15}}, "ground_state": {"method": "r²SCAN", "program": "our DFT code", "energy_above_hull_meV_per_atom": 14, "magnetic_order": "antiferromagnetic"}, "notes_on_the_results": {"notes": ["Within 1.5 eV of the Fermi level the density of states, per eV and atom and averaged over about 0.1 eV, is highest (1.37) at the lower end of that range. Within 1.5 eV of the Fermi level it is lowest (0.27) at −0.10 eV.", "The remaining notes are on the crystal's structure and ground state.", "Only some starts reach its moments, and DFT often gives such a metal moments that the real one lacks, so this one's may not be real.", "In its magnetic order, a distortion shifts atoms by up to 0.04 Å, which is averaged out in the structure that is given."]}, "run_times": {"this_property": ["Our DFT code, r²SCAN single point with density of states (16 atoms, 144 k-points, 847-point k-mesh for the density of states, spin-polarised): 3.5 min on 16 vCPUs (AMD EPYC)."]}}